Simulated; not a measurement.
{"material": "amorphous SiO₂/largely crystalline HfO₂ with an oxide layer of 75% Li and 25% W", "family": "dipole layers between amorphous silica and largely crystalline hafnia", "design": {"dopant": "Li", "codopant": "W", "share": 25}, "added_cations_1e14_per_cm2": {"Li": 5.44, "W": 1.81}, "method": "Learned potentials made this structure. NEP89 quenched the two films, and PET-MAD relaxed them, and then, with every mass set to 25 u, melted the middle of the stack at 5000 K, held it at 3200 K for 4.5 ps, cooled it to 1400 K in 9 ps and then to 100 K, and relaxed it. r²SCAN at 500 eV (PAW, Γ point, dipole correction) then relaxed it for up to 12 steps, towards 0.12 eV/Å. Atoms tagged 0 stayed where the potentials put them, and those tagged 2 moved as one body. The undoped stacks' and crystalline oxides' values were calculated beforehand in the DFT code, with the same PAW files. A threshold shift is the vacuum step of a blank, which is the same stack with a layer of HfO₂, less this stack's.", "check_against_measurements": "This method missed its check: for six elements, differences between mean shifts were 0.32 V off, where 0.25 was allowed and predicting no change gives 0.44. That supports a large change's direction, and not its size. The other quantities are unchecked. No measured shift was compared for Li. No measured shift was compared for W.", "limits": "There is no silicon channel, gate metal or fixed charge, and the layer was put at the interface by hand. The potentials have no explicit long-range electrostatics. PET-MAD's energies favour large dipoles more than r²SCAN's do, so it probably exaggerates differences between layers. The slab's free faces can set its gap. The melt's height is fixed by an assumed volume for each oxide, which the added thickness mostly repeats.", "note": "This is one small glass. Its step scatters from glass to glass by 0.6 to 1.2 V, depending on the layer, so only the mean of many is a prediction. A state's shares are as the DFT code divides it among the atoms, and another division would give other shares.", "zero_of_the_shifts": "The blank only adds HfO₂ to HfO₂, which should shift nothing, yet its vacuum step lies 0.26 ± 0.05 V from that of the stack with no layer, for an unknown cause. So the zero of these shifts is unsure by about that much, and those from the blank were mostly more negative than the measured ones.", "threshold_shift_of_all_cells_V": {"mean": -0.741, "standard_error": 0.079, "cells": 127, "mean_from_the_stack_with_no_layer": -0.474}, "r2SCAN": {"vacuum_step_hafnia_less_silica_eV": -0.725, "slab_gap_eV": 2.715, "highest_filled_state_shares": {"Si": 0.0, "O": 0.93, "Hf": 0.04, "Li": 0.02, "W": 0.0}, "lowest_empty_state_shares": {"Si": 0.01, "O": 0.39, "Hf": 0.03, "Li": 0.0, "W": 0.57}, "threshold_shift_V": -1.141, "largest_force_left_eV_per_angstrom": 0.115, "dopants": {"Li": {"effective_coordination_number": 3.23, "oxygen_bond_angstrom": 1.979, "share_of_its_oxygens_on_Si": 0.44, "share_of_its_oxygens_on_Hf": 0.61}, "W": {"effective_coordination_number": 4.22, "oxygen_bond_angstrom": 1.829, "share_of_its_oxygens_on_Si": 0.5, "share_of_its_oxygens_on_Hf": 0.4}}, "Si_O_Si_bridges": 43, "oxygens_on_one_Si": 11, "O_O_bonds": 0}, "structure_from_the_learned_potentials": {"cell_angstrom": [10.5, 10.5, 28.0], "elements": "Si O O O O Si O Si O O O O O O O O Si O O O O Si Si O Si Si Si Si O O O O O O O O O Si O O O Si Si O O O Si O Si Si Si Si O O Si O O O O O O O Si Si O O Si Si O Si O O O O O O O Hf O O O O O O Hf Hf Hf Hf Hf Hf Hf O O Hf Hf Hf Hf Hf Hf Hf Hf Hf Hf O O O O O Hf O O O Hf O O Hf O O O O O O O O O O O O O Hf O O Hf O O O O O Hf O O O O O Li W Li O O Li O Li O O O Li O W O O Li", "tags": "00000110011001011111111110001000100000011011111001110100100101001111111022111212111212111222212111111221221221112122111222122212221122221112211211111111111111111", "positions_angstrom": [[9.438, 1.567, 7.226], [3.667, 6.087, 7.386], [10.252, 8.343, 5.606], [7.912, 2.169, 7.379], [0.241, 3.894, 8.507], [0.589, 8.984, 11.477], [3.2, 4.228, 14.596], [0.986, 3.529, 7.134], [6.335, 0.138, 7.141], [6.354, 5.928, 11.859], [3.636, 8.754, 17.31], [3.45, 8.221, 8.909], [4.907, 9.695, 5.249], [1.399, 2.24, 10.589], [9.073, 8.654, 8.105], [0.848, 6.248, 12.96], [1.464, 7.49, 13.805], [7.961, 1.71, 11.119], [10.479, 4.002, 13.729], [7.355, 3.293, 13.071], [2.135, 8.541, 11.098], [6.08, 7.0, 10.678], [8.045, 1.826, 12.744], [0.592, 8.759, 13.111], [9.695, 4.701, 9.484], [6.342, 1.71, 7.496], [2.511, 9.424, 8.319], [1.383, 8.343, 5.809], [4.511, 1.938, 14.722], [2.467, 2.821, 7.256], [5.47, 8.047, 7.189], [5.261, 2.635, 6.68], [9.595, 1.749, 13.303], [9.355, 0.16, 6.446], [1.267, 4.969, 6.46], [10.402, 2.577, 6.37], [9.43, 6.233, 8.846], [3.481, 10.419, 5.661], [10.253, 1.352, 8.62], [1.886, 10.466, 9.316], [5.379, 6.44, 9.324], [2.72, 5.62, 6.139], [6.146, 4.305, 12.385], [10.069, 4.866, 11.103], [6.212, 1.963, 9.099], [4.911, 7.978, 11.325], [3.694, 3.007, 13.709], [7.583, 8.795, 5.861], [6.082, 9.27, 6.325], [7.243, 2.776, 10.08], [3.509, 8.444, 11.973], [8.979, 7.686, 9.427], [2.229, 6.995, 5.375], [0.208, 0.039, 11.141], [9.071, 9.065, 6.517], [2.196, 9.582, 5.09], [3.845, 9.99, 12.462], [1.453, 8.596, 7.415], [3.56, 4.339, 5.473], [7.492, 7.679, 10.166], [3.37, 10.364, 7.301], [10.045, 8.108, 10.594], [4.518, 7.212, 8.198], [3.714, 2.834, 6.16], [7.232, 0.74, 13.618], [8.705, 5.891, 13.221], [10.083, 2.682, 14.651], [10.144, 5.209, 12.712], [4.613, 3.622, 12.534], [0.759, 1.0, 9.865], [8.372, 3.764, 9.448], [3.457, 1.497, 5.23], [0.216, 9.972, 20.883], [3.72, 2.198, 21.091], [5.905, 6.686, 15.741], [1.389, 7.433, 15.393], [6.704, 0.854, 16.817], [7.219, 0.726, 22.472], [5.316, 3.469, 19.225], [7.215, 9.972, 20.885], [2.009, 3.624, 19.228], [3.047, 7.627, 13.307], [9.071, 3.864, 19.155], [5.467, 7.133, 22.903], [1.87, 2.564, 17.067], [3.718, 0.724, 22.47], [7.166, 10.146, 15.266], [7.179, 10.237, 18.708], [3.758, 10.136, 18.787], [1.967, 8.563, 21.368], [8.968, 3.316, 21.387], [8.966, 4.69, 22.856], [1.969, 1.876, 22.907], [9.129, 8.095, 17.076], [5.468, 8.563, 21.367], [0.055, 10.29, 18.865], [1.853, 7.584, 17.444], [5.272, 2.266, 17.611], [5.292, 7.569, 17.518], [3.698, 4.959, 18.834], [4.681, 4.969, 15.747], [7.217, 5.982, 22.482], [3.717, 5.983, 22.481], [2.082, 6.217, 18.936], [8.967, 7.132, 22.902], [5.466, 9.937, 22.834], [5.067, 9.823, 14.952], [1.965, 4.69, 22.856], [5.468, 3.315, 21.388], [6.085, 3.754, 16.448], [0.392, 9.158, 17.203], [1.111, 1.257, 18.279], [0.217, 5.982, 22.48], [5.51, 0.817, 19.088], [3.715, 4.723, 20.902], [0.218, 0.726, 22.47], [8.838, 0.832, 18.63], [7.104, 8.223, 13.94], [8.456, 6.594, 15.756], [0.216, 4.724, 20.901], [5.467, 4.691, 22.856], [7.218, 4.725, 20.901], [2.357, 10.222, 14.949], [0.218, 2.201, 21.092], [8.97, 9.935, 22.835], [1.966, 7.132, 22.901], [3.666, 3.694, 17.169], [3.718, 7.446, 21.086], [0.216, 7.446, 21.084], [8.968, 8.562, 21.368], [5.474, 6.056, 18.717], [10.377, 6.672, 17.787], [1.969, 3.315, 21.387], [8.968, 1.875, 22.909], [7.217, 7.446, 21.084], [7.219, 2.2, 21.093], [0.57, 4.004, 17.062], [8.883, 2.786, 15.668], [0.26, 4.885, 18.779], [5.47, 1.875, 22.91], [1.968, 9.938, 22.836], [1.953, 9.037, 19.214], [8.892, 8.777, 19.061], [3.713, 9.971, 20.882], [7.259, 3.284, 15.111], [7.35, 6.549, 14.368], [0.876, 1.727, 12.348], [6.096, 5.056, 14.023], [8.993, 9.522, 15.585], [7.011, 4.698, 19.074], [2.788, 1.843, 13.033], [3.136, 2.482, 11.064], [3.574, 1.148, 17.43], [5.414, 8.822, 19.197], [3.632, 6.258, 16.934], [9.06, 2.593, 17.636], [6.248, 3.745, 10.844], [3.773, 0.247, 14.148], [0.901, 1.976, 15.314], [7.056, 8.728, 17.144], [0.377, 10.134, 15.411]]}, "structure_after_r2SCAN": {"cell_angstrom": [10.5, 10.5, 28.0], "elements": "Si O O O O Si O Si O O O O O O O O Si O O O O Si Si O Si Si Si Si O O O O O O O O O Si O O O Si Si O O O Si O Si Si Si Si O O Si O O O O O O O Si Si O O Si Si O Si O O O O O O O Hf O O O O O O Hf Hf Hf Hf Hf Hf Hf O O Hf Hf Hf Hf Hf Hf Hf Hf Hf Hf O O O O O Hf O O O Hf O O Hf O O O O O O O O O O O O O Hf O O Hf O O O O O Hf O O O O O Li W Li O O Li O Li O O O Li O W O O Li", "tags": "00000110011001011111111110001000100000011011111001110100100101001111111022111212111212111222212111111221221221112122111222122212221122221112211211111111111111111", "positions_angstrom": [[9.438, 1.567, 7.226], [3.667, 6.087, 7.386], [10.252, 8.343, 5.606], [7.912, 2.169, 7.379], [0.241, 3.894, 8.507], [0.525, 9.048, 11.406], [3.129, 4.502, 14.286], [0.986, 3.529, 7.134], [6.335, 0.138, 7.141], [6.294, 6.104, 11.859], [3.286, 9.116, 17.097], [3.45, 8.221, 8.909], [4.907, 9.695, 5.249], [1.396, 2.291, 10.532], [9.073, 8.654, 8.105], [0.765, 6.326, 12.842], [1.347, 7.58, 13.69], [7.929, 1.859, 11.011], [10.304, 4.147, 13.727], [7.318, 3.474, 12.941], [2.069, 8.596, 11.038], [6.032, 7.147, 10.654], [7.961, 1.988, 12.629], [0.489, 8.852, 13.029], [9.676, 4.709, 9.456], [6.342, 1.71, 7.496], [2.511, 9.424, 8.319], [1.383, 8.343, 5.809], [4.445, 2.16, 14.59], [2.467, 2.821, 7.256], [5.47, 8.047, 7.189], [5.261, 2.635, 6.68], [9.496, 1.868, 13.213], [9.355, 0.16, 6.446], [1.267, 4.969, 6.46], [10.402, 2.577, 6.37], [9.43, 6.233, 8.846], [3.481, 10.419, 5.661], [10.253, 1.352, 8.62], [1.901, 10.497, 9.294], [5.35, 6.472, 9.351], [2.72, 5.62, 6.139], [6.095, 4.443, 12.276], [9.97, 4.854, 11.085], [6.155, 2.035, 9.074], [4.86, 8.131, 11.286], [3.651, 3.196, 13.555], [7.583, 8.795, 5.861], [6.082, 9.27, 6.325], [7.199, 2.91, 9.987], [3.436, 8.562, 11.931], [8.952, 7.688, 9.407], [2.229, 6.995, 5.375], [0.156, 0.097, 11.076], [9.071, 9.065, 6.517], [2.196, 9.582, 5.09], [3.703, 10.136, 12.387], [1.453, 8.596, 7.415], [3.56, 4.339, 5.473], [7.456, 7.754, 10.111], [3.37, 10.364, 7.301], [9.999, 8.134, 10.564], [4.518, 7.212, 8.198], [3.714, 2.834, 6.16], [7.029, 0.923, 13.384], [8.601, 6.09, 13.107], [9.895, 2.804, 14.596], [10.008, 5.328, 12.667], [4.595, 3.687, 12.339], [0.772, 1.03, 9.839], [8.341, 3.823, 9.293], [3.457, 1.497, 5.23], [-0.117, 10.368, 20.625], [3.388, 2.594, 20.833], [5.618, 7.035, 15.433], [1.164, 7.573, 15.26], [6.475, 1.186, 16.62], [6.886, 1.122, 22.214], [4.982, 3.828, 18.97], [6.882, 10.367, 20.627], [1.704, 3.913, 18.965], [2.954, 7.729, 13.254], [8.707, 4.227, 18.927], [5.134, 7.528, 22.645], [1.652, 2.81, 17.07], [3.386, 1.12, 22.213], [6.951, 10.448, 15.092], [6.871, 10.604, 18.477], [3.327, 10.561, 18.515], [1.634, 8.959, 21.11], [8.635, 3.712, 21.129], [8.633, 5.086, 22.599], [1.636, 2.272, 22.649], [8.846, 8.401, 16.877], [5.135, 8.958, 21.109], [-0.198, 10.602, 18.615], [1.578, 7.871, 17.266], [5.02, 2.591, 17.34], [4.984, 7.975, 17.245], [3.458, 5.316, 18.577], [4.468, 5.304, 15.536], [6.884, 6.378, 22.224], [3.384, 6.379, 22.224], [1.765, 6.464, 18.685], [8.634, 7.527, 22.645], [5.133, 10.333, 22.576], [4.879, 10.009, 14.874], [1.632, 5.086, 22.598], [5.136, 3.71, 21.13], [5.87, 4.138, 16.317], [0.118, 9.458, 16.962], [1.332, 1.306, 18.37], [-0.116, 6.378, 22.223], [5.177, 1.182, 18.828], [3.382, 5.118, 20.644], [-0.115, 1.122, 22.213], [8.631, 1.163, 18.347], [6.93, 8.437, 13.64], [8.166, 6.879, 15.583], [-0.117, 5.12, 20.643], [5.134, 5.086, 22.598], [6.885, 5.12, 20.643], [2.165, 10.411, 14.764], [-0.115, 2.597, 20.834], [8.637, 10.331, 22.578], [1.633, 7.528, 22.643], [3.363, 4.024, 16.91], [3.385, 7.842, 20.828], [-0.116, 7.841, 20.826], [8.635, 8.957, 21.11], [5.196, 6.437, 18.426], [10.059, 6.951, 17.562], [1.636, 3.71, 21.13], [8.636, 2.27, 22.651], [6.884, 7.841, 20.827], [6.886, 2.596, 20.835], [0.144, 4.077, 16.925], [8.589, 2.83, 15.481], [-0.079, 5.182, 18.526], [5.137, 2.271, 22.652], [1.636, 10.333, 22.578], [1.618, 9.25, 19.003], [8.607, 9.132, 18.839], [3.38, 10.367, 20.625], [7.072, 3.628, 14.968], [7.143, 6.784, 14.14], [0.79, 1.923, 12.284], [5.981, 5.176, 13.92], [8.745, 9.757, 15.337], [6.696, 5.048, 18.8], [2.686, 2.035, 12.95], [3.127, 2.568, 10.967], [3.377, 1.462, 17.006], [5.095, 9.207, 18.923], [3.37, 6.609, 16.705], [8.773, 2.966, 17.399], [6.273, 3.98, 10.706], [3.608, 0.459, 14.043], [0.687, 2.106, 15.315], [6.791, 9.068, 16.923], [0.144, 10.296, 15.103]]}, "run_times": ["melt and quench of 2 cells with the learned potential PET-MAD, 64 runs (161 atoms): 2,930 to 5,419 s each on 4 vCPUs (AMD EPYC, Intel Xeon).", "r²SCAN relaxation, 127 runs (161 atoms): 95 to 744 s each on 16 vCPUs (AMD EPYC, Intel Xeon).", "HSE06 single point, 4 runs (161 atoms): 447 to 603 s each on 16 vCPUs (AMD EPYC, Intel Xeon)."]}